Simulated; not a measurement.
{"formula": "LaY7O12", "space_group": "C2/c", "property": "surface energy and band edges", "of": {"face": "(0 1 1)", "termination": "3 O, with 6 O at 0.32 Å beneath it as cut"}, "method": {"name": "r²SCAN on a slab, with HSE06 for the band edges that are marked so", "program": "dft", "known_error": "In our tests on ten faces, ionisation energies were on average 0.4 eV off in HSE06 and 0.8 in r²SCAN, and up to 1.1 and 1.7 too low (MgO), and seven faces' affinities 0.3 and 0.4 eV off on average, and up to 0.9 and 1.2; the surface energy is untested."}, "notes": ["The band edges are the crystal's own, and leave out the face's states in the gap.", "The cut breaks 10.1 Y–O (2.24 to 2.38 Å) and 2.0 La–O (2.40 to 2.43 Å) bonds per nm², for the two new faces together.", "The slab is bare and stoichiometric. A learned potential (PET-OMat) chose its cut and starting positions, from which r²SCAN relaxed it, with its middle held. A reconstruction may have been missed.", "The remaining notes are on the crystal's structure and ground state.", "The gap in r²SCAN is typically 20 to 30% too narrow, by our tests."], "values": {"surface_energy_J_per_m2": 1.0, "ionisation_energy_eV": 5.97, "electron_affinity_eV": 1.36, "ionisation_energy_hse06_eV": 6.66, "electron_affinity_hse06_eV": 1.09, "gap_at_face_eV": 3.54, "filled_surface_states_above_valence_top_eV": 0.47, "empty_surface_states_below_conduction_bottom_eV": 0.6, "tensile_surface_stress_averaged_over_directions_N_per_m": 0.8, "outer_atoms_move_out_from_slab_middle_A": {"O": -0.13}}, "structure": {"cell": {"a": 15.083, "b": 10.706, "c": 10.697, "beta": 134.75}, "sites": [["La", "4a", 0, 0, 0], ["Y", "4b", 0, 0.5, 0], ["Y", "4e", 0, 0.2235, 0.25], ["Y", "4e", 0, 0.7151, 0.25], ["Y", "8f", 0.2194, 0.2513, 0.721], ["Y", "8f", 0.2463, 0.4982, 0.5269], ["O", "8f", 0.0967, 0.3718, 0.4577], ["O", "8f", 0.1067, 0.1333, 0.7555], ["O", "8f", 0.1278, 0.3584, 0.0296], ["O", "8f", 0.1333, 0.1453, 0.2381], ["O", "8f", 0.1407, 0.404, 0.7699], ["O", "8f", 0.1463, 0.107, 0.5146]], "relaxed_in": "r²SCAN", "starting_structure": "an ordered model of a disordered alloy, made by putting other elements into a structure from the Materials Project or the Crystallography Open Database and relaxing it with the learned potential PET-OMat", "slab": {"atoms": 240, "thickness_A": 18.6, "surface_cell": {"a": 15.08, "b": 15.13, "gamma": 119.8}}}, "ground_state": {"method": "r²SCAN", "program": "dft", "energy_above_hull_meV_per_atom": 13, "magnetic_order": "none"}, "run_times": {"this_property": ["The learned potential PET-OMat, first guess at the structure, which DFT may not use (40 atoms): 14 s on 4 vCPUs (AMD EPYC).", "The learned potential PET-OMat, screening and relaxations of candidate slabs, 4 runs: from 80 s (at most 128 atoms, 1 face) to 6.1 min (at most 128 atoms, 12 faces) on 16 vCPUs (AMD EPYC), summing to 13 min.", "r²SCAN relaxation in a fixed cell, 6 runs (4 k-points, cell with vacuum): from 41 s (80 atoms, 4 steps) to 5.0 min (240 atoms, 4 steps) on 16 vCPUs (AMD EPYC), summing to 11 min.", "r²SCAN single point, 14 runs: from 10 s (40 atoms, 32 k-points) to 4.2 min (240 atoms, 4 k-points, cell with vacuum) on 16 vCPUs (AMD EPYC), summing to 18 min.", "r²SCAN single point with band energies, 3 runs (bands at 14 k-points, cell with vacuum): from 3.5 min (120 atoms, 9 k-points) to 8.2 min (240 atoms, 4 k-points) on 16 vCPUs (AMD EPYC), summing to 15 min.", "r²SCAN single point with band energies, 2 runs (40 atoms, bands at 1 k-point): 22 s (2×2×2 k-mesh) and 23 s (16 k-points) on 4 vCPUs (AMD EPYC).", "HSE06 single point with band energies (40 atoms, 2×2×2 k-mesh, bands at 3 k-points): 37 s on 16 vCPUs (AMD EPYC).", "HSE06 single point, 3 runs (cell with vacuum): from 33 min to 36 min (both of those: 80 atoms, 4 k-points) on 32 vCPUs, summing to 1.7 h.", "Together these used 70 vCPU-hours.", "These runs were for 3 cuts of its faces together."]}}